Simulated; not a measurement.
{"formula": "Zn3V2TeO10", "space_group": "P2_1/c", "property": "refractive index and optical absorption", "method": {"name": "r²SCAN by independent particles, moved to HSE06's gap, without excitons, local fields, phonons or spin–orbit coupling", "program": "dft", "known_error": "In our tests on 54 crystals with direct gaps over 1.2 eV, it missed the refractive index measured below the gap by 3% on average, while Abbe numbers were about a quarter too high, and absorption near the edge was often only half the measured."}, "notes": ["If p, d or f levels of Te form a band edge, spin–orbit coupling mixes them, which can brighten a weak or forbidden transition, though not one that parity forbids, and can shrink the spread between polarisations.", "The onsets share the error of HSE06's gap. In our tests on 35 oxides of early transition metals to which it gave over 4 eV, HSE06's gap was always wider than the measured one, mostly an edge of absorption, by 1.0 eV on average.", "The remaining notes are on the crystal's structure and ground state.", "In our tests on thirteen oxides of pentavalent V, the gap in r²SCAN was from 13% narrower than the measured one to 30% wider, and more often wider."], "values": {"refractive_index_at_long_wavelengths": 2.02, "electronic_permittivity": 4.08, "refractive_index_at_589_nm": 2.08, "refractive_index_at_589_nm_by_polarisation": {"along c": 1.99, "along b": 2.12, "perpendicular to the bc plane": 2.13}, "birefringence_at_long_wavelengths": 0.129, "birefringence_at_589_nm": 0.146, "abbe_number": 23, "onset_of_direct_absorption_at_1_per_μm_eV": 4.28, "onset_above_band_gap_eV": 0.01, "onset_of_direct_absorption_at_10_per_μm_eV": 4.6, "direct_absorption_at_589_nm_per_μm": 0, "efficiency_of_an_ideal_solar_cell_0.5_μm_thick_by_direct_absorption_percent": 0.0}, "structure": {"cell": {"a": 5.247, "b": 30.438, "c": 5.499, "beta": 98.67}, "sites": [["Zn", "4e", 0.0793, 0.2267, 0.2163], ["Zn", "4e", 0.1933, 0.0581, 0.3541], ["Zn", "4e", 0.2776, 0.6297, 0.2309], ["V", "4e", 0.2533, 0.5551, 0.7808], ["V", "4e", 0.4273, 0.7055, 0.7702], ["Te", "4e", 0.1724, 0.1311, 0.9272], ["O", "4e", 0.0146, 0.1641, 0.1588], ["O", "4e", 0.105, 0.5848, 0.5147], ["O", "4e", 0.1162, 0.5789, 0.0171], ["O", "4e", 0.1848, 0.5018, 0.7608], ["O", "4e", 0.1851, 0.7397, 0.6426], ["O", "4e", 0.3023, 0.2309, 0.5665], ["O", "4e", 0.3154, 0.6683, 0.9473], ["O", "4e", 0.3858, 0.0996, 0.1724], ["O", "4e", 0.4283, 0.0646, 0.6703], ["O", "4e", 0.4695, 0.1761, 0.9772]], "relaxed_in": "r²SCAN", "starting_structure": "a calculated one from the Materials Project"}, "ground_state": {"method": "r²SCAN", "program": "dft", "energy_above_hull_meV_per_atom": 0, "magnetic_order": "none"}, "notes_on_the_results": {"notes": ["Every transition is moved up by 1.14 eV, which makes the least direct gap 4.27 eV, as in HSE06. That is also its band gap.", "The transition across r²SCAN's least direct gap, at Γ, is weak: its Kane energy 2|p|²/m is 0.31 eV, as a mean over polarisations. That is summed over the 2 transitions within about 0.03 eV of the lowest. The first transition at that point whose mean Kane energy is 1 eV or more lies 0.96 eV higher.", "Some polarisation reaches 1 per μm at 4.27 eV, and at 4.57 eV all of them do, a spread of 0.31 eV. The first polarisation lies along b and the last nearly perpendicular to the ab plane, 90° apart.", "Up to 11 eV, the mean ε₂, smoothed by 0.1 eV, has peaks of 5.6 at 7.0 eV and 5.9 at 7.8 eV."]}, "run_times": {"this_property": ["HSE06 single point with band energies (64 atoms, 10 k-points, bands at 7 k-points): 3.0 min on 32 vCPUs (Intel Xeon).", "r²SCAN single point with independent-particle optics (64 atoms, 24 k-points, 12-point k-mesh for the optics, 503 bands, k·p interpolation between the k-points): 2.0 min on 16 vCPUs (AMD EPYC).", "r²SCAN single point with independent-particle optics (64 atoms, 24 k-points, 1 k-point for the optics, 139 empty bands): 82 s on 16 vCPUs (AMD EPYC).", "Together these used 2.5 vCPU-hours."]}}